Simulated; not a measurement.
{"formula": "BaAg2VSe3S", "space_group": "P1", "property": "electric field gradients and quadrupole couplings", "method": {"name": "r²SCAN+rVV10", "program": "dft", "known_error": "In our tests on 74 crystals, none a known magnet or with a U, 83 quadrupole couplings lay typically 10% from the measured ones, but small ones can be far off, and in four salts with nearly degenerate d orbitals Fe's Mössbauer splittings were mostly 1.6 to 3 times too large."}, "notes": ["The gradients are for atoms at rest. Vzz is the tensor's principal value of largest size. A coupling is the size of eQVzz/h, for the isotope's tabulated quadrupole moment Q (Stone, IAEA, INDC(NDS)-0833, 2021). A site's number counts its element's sites in the structure's order.", "The gradients are those of the magnetic state, whose order, uneven filling of the orbitals or slight distortion can give a site a gradient or an asymmetry that the structure's symmetry forbids. Where it makes a site's atoms differ, the largest is given. An NQR line leaves out the hyperfine field of that order, which would split it.", "The remaining notes are on the crystal's structure and ground state.", "Without a U, r²SCAN+rVV10 can turn an insulating sulfide or selenide with moments into a metal, as r²SCAN did GaV₄S₈ in our tests, though most such metals had no gap in HSE06 either.", "r²SCAN+rVV10 can give a metal moments that are too large, or that the real one lacks, and can choose the wrong order."], "caution": "Some of these results are doubtful; see the notes after them.", "structure": {"cell": {"a": 6.395, "b": 6.406, "c": 6.444, "alpha": 115.96, "beta": 111.51, "gamma": 100.64}, "sites": [["Ag", "1a", 0, 0, 0], ["Ag", "1a", 0.3429, 0.3703, 0.0054], ["Ba", "1a", 0.6767, 0.183, 0.4891], ["V", "1a", 0.1918, 0.6607, 0.4727], ["Se", "1a", 0.1515, 0.029, 0.4961], ["Se", "1a", 0.2168, 0.7072, 0.8686], ["Se", "1a", 0.8138, 0.328, 0.1009], ["S", "1a", 0.5454, 0.6626, 0.4988]], "relaxed_in": "r²SCAN+rVV10", "starting_structure": "a calculated one from the Open Quantum Materials Database"}, "values": {"sites": {"Ag1": {"Vzz_1e21_V_per_m2": -11.5, "asymmetry": 0.61}, "Ag2": {"Vzz_1e21_V_per_m2": -10.4, "asymmetry": 0.64}, "Ba": {"Vzz_1e21_V_per_m2": -3.39, "asymmetry": 0.77, "isotope": "137Ba", "quadrupole_coupling_size_MHz": 19.3, "highest_NQR_line_MHz": 10.6}, "V": {"Vzz_1e21_V_per_m2": -3.36, "asymmetry": 0.22, "Vzz_axis": "at 54° to its shortest bond (to S)", "isotope": "51V", "quadrupole_coupling_size_MHz": 4.23, "highest_NQR_line_MHz": 0.902}, "Se1": {"Vzz_1e21_V_per_m2": 9.49, "asymmetry": 0.89}, "Se2": {"Vzz_1e21_V_per_m2": -8.99, "asymmetry": 0.97}, "Se3": {"Vzz_1e21_V_per_m2": 11.7, "asymmetry": 0.44}, "S": {"Vzz_1e21_V_per_m2": 5.41, "asymmetry": 0.09, "isotope": "33S", "quadrupole_coupling_size_MHz": 9.08, "highest_NQR_line_MHz": 4.55}}}, "ground_state": {"method": "r²SCAN+rVV10", "program": "dft", "energy_above_hull_meV_per_atom": 71, "magnetic_order": "ferromagnetic"}, "notes_on_the_results": {"notes": ["By Löwdin's projections, V's d orbitals hold 3.66 electrons, and dxy + dx²−y² − (dxz + dyz)/2 − dz² is −0.33, with z along the axis of Vzz. These counts move charge from anions to cations, so they compare only between sites with like neighbours, and to about 0.03 electron. A positive imbalance makes Vzz more positive, but uneven p orbitals, which aren't counted, often outweigh it.", "At Ag1, Ag2, Ba, Se1, Se2, Se3 and S, a coarser mesh of k-points may change the gradient by up to a quarter, or by 0.04 × 10²¹ V/m² where it is small.", "Where the asymmetry is near 1, Vzz's sign and axis say little."]}, "run_times": {"this_property": ["r²SCAN+rVV10 single point with electric field gradients, 2 runs (8 atoms, spin-polarised): 4.5 min (10×10×10 k-mesh) and 7.6 min (2,028 k-points) on 16 vCPUs (AMD EPYC).", "r²SCAN+rVV10 single point (8 atoms, 8×8×8 k-mesh, spin-polarised): 2.7 min on 16 vCPUs (AMD EPYC).", "Together these used 4.0 vCPU-hours."]}}